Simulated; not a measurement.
{"formula": "CuAlO2", "space_group": "R-3m", "property": "core-level binding energy in X-ray photoemission", "of": {"line": "Al 2p3/2"}, "method": {"name": "HSE06 without the valence electrons' spin–orbit coupling, with a core electron taken out of one atom in a supercell of 64 atoms, and the valence electrons relaxed (ΔSCF)", "program": "dft", "known_error": "In our tests without moments, this calculation in HSE06 missed 25 measured lines of B to Ti by 0.45 eV on average, mostly on the low side."}, "notes": ["The hole leaves the supercell charged. The DFT code adds 0.46 eV for its periodic images, with the electrons' permittivity of 4.2 to 5.8 that it gives in r²SCAN.", "Counted from the valence band's top, an energy tells as much of that top as of the atom's charge, and a spectrum that is counted from the Fermi level would lie higher.", "The energies are the calculation's own, with no measured line to set their scale. In the supercell, the DFT code's search for a lower state of the electrons was off. Satellites, vibrations and surfaces are left out.", "The remaining notes are on the crystal's structure and ground state.", "r²SCAN puts Cu's and Ag's filled d levels too high, so such a compound's gap is typically 0.8 to 1.5 eV too narrow, and can close."], "structure": {"cell": {"a": 2.845, "c": 16.943}, "sites": [["Cu", "3a", 0, 0, 0], ["Al", "3b", 0, 0, 0.5], ["O", "6c", 0, 0, 0.1098]], "relaxed_in": "r²SCAN", "starting_structure": "a calculated one from the Materials Project"}, "values": {"binding_energy_from_the_valence_band_top_eV": 72.71, "counted_from": "the valence band's top"}, "ground_state": {"method": "r²SCAN", "program": "dft", "energy_above_hull_meV_per_atom": 0, "magnetic_order": "none"}, "notes_on_the_results": {"notes": ["The same calculation in plain r²SCAN gives 75.14 eV. Part of that difference is the core's own, and alike in all of the element's crystals."]}, "run_times": {"this_property": ["HSE06 single point (4 atoms, 144 k-points): 6 s on 16 vCPUs (AMD EPYC).", "r²SCAN DFPT permittivity and Born charges with their ground state (4 atoms, 500 k-points, 500-point k-mesh for the density and further k-points of its own for the field's response): 12 s on 4 vCPUs (AMD EPYC).", "pydefect, image-charge correction: 2 s on 4 vCPUs (AMD EPYC).", "HSE06 ΔSCF core-level binding energy from a ground state and a spin-polarised core-hole run (64 atoms, 9 k-points): 4.7 min on 16 vCPUs (AMD EPYC).", "r²SCAN single point (4 atoms, 144 k-points): 4 s on 4 vCPUs (AMD EPYC).", "r²SCAN ΔSCF core-level binding energy from a ground state and a spin-polarised core-hole run (64 atoms, 9 k-points): 19 s on 16 vCPUs (AMD EPYC).", "Together these used 83 vCPU-minutes."]}}